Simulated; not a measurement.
{"fragment": "Cl", "formula": "Cl", "covered_by": "O*, 10 in the cell, or 9.8 a nm²", "face": "Ru(0001)", "about": "Part of a network of reactions for the thermal atomic layer deposition of Ru on itself. The slab was cut from the crystal at rev-vdW-DF2's lattice (a = 2.711, c = 4.276 Å), and is 6.4 Å thick, with its lowest 50% of atoms held. In rev-vdW-DF2's tests of this slab with Cl, CO and an adatom, a finer k-mesh than the energies' moved an energy of adsorption by up to 0.01 eV (0.5%), a wider cell (where the site was the same) by 0.01 eV (0.6%), and more held layers by 0.07 eV (3.3%), where the percentages are of those energies' mean size.", "method": "Plane-wave PAW DFT in our DFT code. rev-vdW-DF2 made the structures and vibrations, from starts that learned potentials proposed, and r²SCAN+rVV10, optB88-vdW and RPBE are single points on those structures. optB88-vdW is close kin to rev-vdW-DF2, so their agreement shows little. RPBE has no dispersion, so it binds large fragments too weakly, to the slab and to each other. A star marks what is adsorbed. Energies are electronic, with no zero-point energy unless they say so. PET-MAD ran with D3 dispersion. The slab is Ru64, with its lowest 32 atoms held, in a cell of 1.02 nm² by 22.5 Å, with a dipole correction. Its k-mesh is 2×2 shifted for structures and 3×3 shifted for energies, which are extrapolated from a Gaussian smearing of 0.2 eV. Each energy had a search for lower electronic states. rev-vdW-DF2's also tested for a magnet, and the other methods have spin only where it found one. In a bond or a structure the slab's atoms are marked (s) and the layer's (l), and z is from the slab's highest atom under the layer alone. Atoms count as bonded within 1.22 times the sum of their covalent radii plus 0.1 Å, and hollows of different stacking aren't told apart. Wavenumbers are with the slab held still, so by the reduced mass the stretch of a bond to one of its atoms is too low, by up to about half where that atom is much the lighter. The layer is held still too, so the stretch of a heavy atom's bond to one of its light atoms can be several times too low. The layer's copies are spectators, and whatever the equation names is added to them. Every structure has that same count, which stay whole on the slab but are arranged anew, and its energy is taken against the layer alone, as its own search arranged it, which needn't be the lowest way. What is added can squeeze the spectators into the rest of a small cell, which can cost more than on a wide face at this coverage. Only a metal atom that is added, bare or in a complex, may bond to spectators, and not if one of its ligands is their like. Any other bond to one counts as another species, and so as another step. Whether such a layer would form, or last at a process's temperature, isn't tested here.", "the_layer_alone_in_rev-vdW-DF2": {"copies_by_their_bonds": {"O to 3 Ru": 10}}, "known_errors": ["Against 9 binding energies of H, O and small molecules on Ru, Rh and Ir, derived from measurements, the mean absolute error was 0.33 eV (29% of the mean size) in rev-vdW-DF2, 0.49 (43%) in r²SCAN+rVV10, 0.33 (29%) in optB88-vdW and 0.29 (25%) in RPBE. In rev-vdW-DF2, all of them were too strong. RPBE's error is mostly that of NH₃ and two alkanes, which it binds too weakly or not at all. In rev-vdW-DF2, 7 differences between them of over 0.2 eV (0.61 on average) were 25% off, and 100% had the right sign. So rev-vdW-DF2 missed our pass mark (0.2 eV and 25%, with differences under 50% off and 85% right in sign). Trends between faces are barely tested. No measured case had a halogen, a precursor or a large ligand, or was on Mo or a compound.", "That check is of clean faces. Among spectators only two values were checked, water's binding among O on Ru and CO's barrier to burning among O on Rh (with 0.44 of a layer, against the measured 0.5), and the mean absolute error was 0.18 eV (20% of the mean size) in rev-vdW-DF2, 0.33 (37%) in r²SCAN+rVV10, 0.18 (21%) in optB88-vdW and 0.27 (30%) in RPBE. These are too few for a pass.", "A lower arrangement may exist. A fragment that is no step's reactant has seldom had such a start.", "Of 161 random states and tops on covered faces, a search twice as long from another seed found one lower by over 0.1 eV for 29 (18%), by 1.12 eV at most, and only a higher one for 25. It found one for 1 of the 2 that had none.", "In 14 random cases with no spin in the narrower cells, VASP's r²SCAN+rVV10 gave the saddles' heights over their two ends within 0.008 eV of this program's on average (1.0% of their mean size), and 0.04 eV at worst."], "search": "The learned potential PET-MAD relaxed 72 starts, and then 32 changes to the lowest. Another learned potential relaxed the lowest again. DFT relaxed 5 of the proposed structures.", "reaction": "Cl(g) → Cl*", "its_energy_eV": {"covered": {"rev-vdW-DF2": -3.22, "r²SCAN+rVV10": -3.44, "optB88-vdW": -3.13, "RPBE": -2.48, "range": "0.96 eV, 31% of their mean size (0.31 eV without RPBE)", "signs": "agree"}, "clean": {"rev-vdW-DF2": -4.03, "r²SCAN+rVV10": -4.2, "optB88-vdW": -3.94, "RPBE": -3.39}}, "rise_from_the_clean_face_eV": {"rev-vdW-DF2": 0.81, "r²SCAN+rVV10": 0.76, "optB88-vdW": 0.8, "RPBE": 0.91, "range": "0.15 eV, 18% of their mean size (0.05 eV without RPBE)", "signs": "agree"}, "in_rev-vdW-DF2": {"bonded": "Cl to 3 Ru", "bonded_on_the_clean_face": "Cl to 3 Ru", "bonds_to_the_slab_Å": {"Cl1–Ru(s)": [2.49, 2.5, 2.5]}, "bader_charge_e": -0.39, "work_function_eV": {"the_layer_alone": 6.38, "with_it": 6.25}, "wavenumbers_cm-1": "127 128 253", "to_the_nearest_spectators_Å": ["Cl1–O(l) 4.04", "Cl1–O(l) 4.04", "Cl1–O(l) 4.05"], "structure_Å": "Cl1 0.00 0.00 1.80; Ru(s) -1.33 0.77 -0.16; Ru(s) 0.00 -1.54 -0.16; Ru(s) 1.33 0.77 -0.16; O(l) -3.93 -0.72 1.20; O(l) -1.34 3.76 1.20; O(l) 3.94 -0.72 1.20"}, "run_times": ["a search for a fragment's layers with the learned potential PET-MAD (82 atoms): 707 s on 16 vCPUs (AMD EPYC).", "anneals by molecular dynamics, and relaxations with a learned potential, and not DFT (74 atoms): 107 s on one shared H100.", "relaxations with a learned potential, and not DFT, 2 runs (74 to 75 atoms): 1 s each on one shared H100.", "rev-vdW-DF2 relaxation of a slab in our DFT code, 9 runs (74 to 75 atoms): 36 to 126 s each on 16 vCPUs (AMD EPYC, Intel Xeon).", "rev-vdW-DF2 single point on a slab in our DFT code, with a search for lower electronic states, 3 runs (74 to 75 atoms): 18 to 295 s each on 16 vCPUs (AMD EPYC, Intel Xeon).", "a search for a fragment's poses with the learned potential PET-MAD (65 atoms): 48 s on 16 vCPUs (AMD EPYC).", "a search for a fragment's poses among spectators with the learned potential PET-MAD (75 atoms): 176 s on 16 vCPUs (Intel Xeon).", "r²SCAN+rVV10 single point on a slab in our DFT code, with a search for lower electronic states, 2 runs (74 to 75 atoms): 125 to 200 s each on 16 vCPUs (AMD EPYC, Intel Xeon).", "optB88-vdW single point on a slab in our DFT code, with a search for lower electronic states, 2 runs (74 to 75 atoms): 40 to 63 s each on 16 vCPUs (AMD EPYC, Intel Xeon).", "RPBE single point on a slab in our DFT code, with a search for lower electronic states, 2 runs (74 to 75 atoms): 33 to 105 s each on 16 vCPUs (AMD EPYC, Intel Xeon).", "rev-vdW-DF2 force constants of an adsorbate by finite differences in our DFT code (75 atoms): 80 s on 16 vCPUs (AMD EPYC)."]}